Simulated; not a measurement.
{"series": "Permittivity and gap: rutile TiO₂ with 2 Ga for Ti and 2 M for Ti in 8 formula units, in the lowest arrangement found, stress-free", "what_changes": "M", "about": "These values are gathered from the members' own records, and the series may have further members that aren't given here. A pair of members is compared in the methods that have both. The methods disagree on it if two put it in opposite orders, each by more than any stated margin, and it's otherwise too close to tell if one is within that margin. Signs are counted likewise. A percentage is null where the mean size is within the margin. Agreement between methods doesn't show that they're right.", "quantities": [{"quantity": "1000 over the mean static permittivity", "methods_and_checks": ["DFT in VASP at 0 K, in small ordered cells, from structures that the learned potential PET-MAD proposed. Each functional has its own relaxations. A ferroelectric cell's permittivity is that of one frozen domain. So a dopant or strain that makes it more polar can lower it here, and yet raise it at room temperature, by bringing the Curie point nearer. No such permittivity has a check against measurements. Of the checks against measurements that bear on such cells, r²SCAN+rVV10 passed 1 and missed 3, as the members' records say. It missed the check of changes with doping and alloying. A doped cell is one arrangement in one shape of cell, either of which can decide the sign of a change. Undoped rutile TiO₂ is much too soft here. Its permittivity in r²SCAN+rVV10 is about 270 along a and 440 along c, against a measured 90 and 167 at room temperature, and 115 and 251 at 4 K (Samara and Peercy). So it probably turns polar too readily with strain or dopants. In PBEsol even the stress-free crystal distorts, by its vibration at (½, ½, ¼), which the real one doesn't."], "members": [{"member": "Sb", "note": "As the cell repeats, its added Ga and Sb atoms form an endless network of sites under 4.7 Å apart.", "r²SCAN+rVV10": 22.6, "PBEsol": 17.3, "LDA": 23.3}, {"member": "Ta", "note": "As the cell repeats, its added Ta and Ga atoms form an endless network of sites under 4.7 Å apart. By formal charges, its ions' shifts give a polarisation in µC/cm² of 4.8 in r²SCAN+rVV10, 5.4 in PBEsol and 4.8 in the LDA. Its own record lists a doubt.", "r²SCAN+rVV10": 7.5, "PBEsol": 5.7, "LDA": 9.4}], "agreement": {"margin": 0.4, "all methods": {"on_each_member's_sign": {"agree": 2, "disagree": 0}, "on_each_pair's_order": {"agree": 1, "disagree": 0}}, "PBEsol against r²SCAN+rVV10": {"on_each_member's_sign": {"agree": 2, "disagree": 0}, "on_each_pair's_order": {"agree": 1, "disagree": 0}, "mean_difference": -3.55, "mean_absolute_difference_as_percent_of_the_mean_size": 23.6, "mean_absolute_difference_in_changes_between_members_as_percent_of_their_mean_size": 23.2}, "LDA against r²SCAN+rVV10": {"on_each_member's_sign": {"agree": 2, "disagree": 0}, "on_each_pair's_order": {"agree": 1, "disagree": 0}, "mean_difference": 1.3, "mean_absolute_difference_as_percent_of_the_mean_size": 8.6, "mean_absolute_difference_in_changes_between_members_as_percent_of_their_mean_size": 7.9}}}, {"quantity": "the permittivity between fields of ±1 MV/cm along the most polarisable axis", "methods_and_checks": ["DFT in VASP at 0 K, in small ordered cells, from structures that the learned potential PET-MAD proposed. Each functional has its own relaxations. Of the checks against measurements that bear on such cells, r²SCAN+rVV10 passed none and missed 1, as the members' records say. A doped cell is one arrangement in one shape of cell, either of which can decide the sign of a change."], "members": [{"member": "Sb", "note": "As the cell repeats, its added Ga and Sb atoms form an endless network of sites under 4.7 Å apart.", "r²SCAN+rVV10": 78.9, "PBEsol": 106.0, "LDA": 75.7}, {"member": "Ta", "note": "As the cell repeats, its added Ta and Ga atoms form an endless network of sites under 4.7 Å apart. The field switches it in PBEsol. Its own record lists a doubt.", "r²SCAN+rVV10": 116.0, "PBEsol": 142.0, "LDA": 106.0}], "agreement": {"margin": 3.2, "all methods": {"on_each_member's_sign": {"agree": 2, "disagree": 0}, "on_each_pair's_order": {"agree": 1, "disagree": 0}}, "PBEsol against r²SCAN+rVV10": {"on_each_member's_sign": {"agree": 2, "disagree": 0}, "on_each_pair's_order": {"agree": 1, "disagree": 0}, "mean_difference": 26.5, "mean_absolute_difference_as_percent_of_the_mean_size": 27.2, "mean_absolute_difference_in_changes_between_members_as_percent_of_their_mean_size": 3.0}, "LDA against r²SCAN+rVV10": {"on_each_member's_sign": {"agree": 2, "disagree": 0}, "on_each_pair's_order": {"agree": 1, "disagree": 0}, "mean_difference": -6.6, "mean_absolute_difference_as_percent_of_the_mean_size": 6.8, "mean_absolute_difference_in_changes_between_members_as_percent_of_their_mean_size": 18.3}}}, {"quantity": "the gap, in eV", "methods_and_checks": ["DFT in VASP at 0 K, in small ordered cells, from structures that the learned potential PET-MAD proposed. Each functional has its own relaxations, but for the hybrids and any G₀W₀, which are on the r²SCAN+rVV10 structures. Of the checks against measurements that bear on such cells, HSE06 passed 1 and missed none, as the members' records say. A doped cell is one arrangement in one shape of cell, either of which can decide the sign of a change."], "members": [{"member": "Sb", "note": "As the cell repeats, its added Ga and Sb atoms form an endless network of sites under 4.7 Å apart.", "r²SCAN+rVV10": 2.06, "PBEsol": 1.56, "LDA": 1.59, "HSE06": 3.29, "dielectric-dependent hybrid": 3.28}, {"member": "Ta", "note": "As the cell repeats, its added Ta and Ga atoms form an endless network of sites under 4.7 Å apart. Its own record lists a doubt.", "r²SCAN+rVV10": 2.48, "PBEsol": 2.05, "LDA": 2.03, "HSE06": 3.71, "dielectric-dependent hybrid": 3.59}], "agreement": {"margin": 0.02, "all methods": {"on_each_member's_sign": {"agree": 2, "disagree": 0}, "on_each_pair's_order": {"agree": 1, "disagree": 0}}, "PBEsol against r²SCAN+rVV10": {"on_each_member's_sign": {"agree": 2, "disagree": 0}, "on_each_pair's_order": {"agree": 1, "disagree": 0}, "mean_difference": -0.465, "mean_absolute_difference_as_percent_of_the_mean_size": 20.5, "mean_absolute_difference_in_changes_between_members_as_percent_of_their_mean_size": 16.7}, "LDA against r²SCAN+rVV10": {"on_each_member's_sign": {"agree": 2, "disagree": 0}, "on_each_pair's_order": {"agree": 1, "disagree": 0}, "mean_difference": -0.46, "mean_absolute_difference_as_percent_of_the_mean_size": 20.3, "mean_absolute_difference_in_changes_between_members_as_percent_of_their_mean_size": 4.8}, "HSE06 against r²SCAN+rVV10": {"on_each_member's_sign": {"agree": 2, "disagree": 0}, "on_each_pair's_order": {"agree": 1, "disagree": 0}, "mean_difference": 1.23, "mean_absolute_difference_as_percent_of_the_mean_size": 54.2, "mean_absolute_difference_in_changes_between_members_as_percent_of_their_mean_size": 0.0}, "dielectric-dependent hybrid against r²SCAN+rVV10": {"on_each_member's_sign": {"agree": 2, "disagree": 0}, "on_each_pair's_order": {"agree": 1, "disagree": 0}, "mean_difference": 1.16, "mean_absolute_difference_as_percent_of_the_mean_size": 51.3, "mean_absolute_difference_in_changes_between_members_as_percent_of_their_mean_size": 26.2}}}]}